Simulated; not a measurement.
{"material": "amorphous Si₃₆Se₅₅Te₉", "family": "infrared chalcogenide glasses", "design": {"base": "Se", "second": "Te", "second_percent": 9, "third": "Si", "third_percent": 36, "fourth": null, "fourth_percent": 0}, "nominal_atomic_percent": {"Se": 55.0, "Si": 36.0, "Te": 9.0}, "method": "One cell of this glass, which learned potentials quenched from the melt and DFT then relaxed. One cell's values scatter about the glass's. The melts were cooled under a load, which was chosen to bring six trial glasses near their measured densities. So fast a quench leaves more disorder than a real glass has, and the composition may really crystallise or unmix. VASP then calculated the cells in r²SCAN+rVV10 at one k-point, without spin. A cell counts as relaxed if no force is over 0.15 eV/Å. A learned potential proposes how the ions follow a strain or a field, and directions in which it slides are pinned. That can leave one cell's modulus a fifth too high. The moduli are Voigt's averages, an upper bound. Neighbours are counted within 0.4 Å of the sum of their covalent radii but not across four-membered rings, and their means are over the atoms. The mean bond length averages each kind of bond's median. The formation energy is from the elements' crystals and molecules, whose runs had their own cutoff and k-meshes, with no correction. The electrons' responses are plain r²SCAN's. The spectrum is of independent electrons on a finer mesh, with the empty bands raised by HSE06's shift. Tauc's line is fitted where α is 100,000 to 400,000 per cm. The index is at 1550 nm, from that spectrum alone. The index leaves out the defects' absorption, below the Tauc gap or under 0.25 eV in r²SCAN. A nearly gapless cell's index can be a fifth from the others'.", "check_against_measurements": {"summary": "Against measurements on chalcogenide films and glasses, this method's mean error, and its root-mean-square error in a change, were: density 3% low and 4% (32 cases, and 1 with no value); Young's modulus 14% low and 20% (32 cases); index 7% high and 11% (18 cases); dielectric constant κ 4% high and 24% (8 cases, and 2 with no value); Tauc gap 22% low and 29% (27 cases). Over amorphous materials of all sorts, they were 1% high and 2% for 50 bond lengths, and 1% high and 13% for 53 coordination numbers. Between like materials the Tauc gap did no better than predicting no change. There were too few cases to judge dielectric constant κ. No formation energy or thermal conductivity was compared.", "properties": {"density": {"bar": "met", "least_change_taken_as_resolved": "10%"}, "Young's modulus": {"bar": "missed, with an error in a change of 20%, against a bar of 13% and 44% for predicting no change", "least_change_taken_as_resolved": "22%"}, "refractive index": {"bar": "missed, with an error in a change of 11%, against a bar of 3.5% and 22% for predicting no change", "least_change_taken_as_resolved": "13%"}, "mean bond length": {"bar": "missed, with an error in a change of 2.7% among films, against a bar of 2% and 22% for predicting no change", "least_change_taken_as_resolved": "4%"}, "mean coordination number": {"bar": "missed, with an error in a change of 13% (15% among films), against a bar of 10% and 69% for predicting no change", "least_change_taken_as_resolved": "17%"}}, "failed": {"Tauc gap, between like materials": "an error in a change of 29%, against a bar of 9% and 24% for predicting no change"}}, "atoms_in_the_cell": {"Se": 55, "Si": 36, "Te": 9}, "density_g_per_cm3": 3.332, "youngs_modulus_gpa": 12.477, "mean_coordination": 2.72, "mean_bond_length_angstrom": 2.326, "formation_energy_ev_per_atom": -0.322, "bulk_modulus_gpa": 10.841, "shear_modulus_gpa": 4.769, "failures": [], "structure_from_the_learned_potential": {"cubic_cell_side_angstrom": 14.775, "positions_angstrom": {"Se": [[11.925, 9.068, 2.696], [1.214, 6.663, 3.971], [10.885, 6.026, 0.711], [13.037, 0.723, 6.658], [5.553, 11.83, 1.618], [9.537, 0.227, 5.19], [0.144, 11.47, 1.771], [12.558, 13.089, 3.767], [4.945, 6.038, 3.329], [1.919, 12.65, 7.039], [2.469, 9.674, 9.523], [7.287, 3.062, 14.228], [7.621, 12.377, 6.863], [2.433, 13.163, 3.411], [2.435, 5.989, 0.521], [2.321, 2.766, 14.083], [11.075, 3.335, 12.936], [12.58, 3.611, 9.572], [11.489, 7.342, 6.455], [4.676, 10.742, 5.239], [7.78, 0.226, 1.579], [14.337, 4.919, 12.754], [13.644, 8.516, 14.483], [12.632, 5.216, 3.571], [9.157, 11.658, 2.742], [1.634, 7.733, 12.333], [8.026, 12.257, 13.93], [6.453, 6.608, 14.034], [8.197, 8.048, 11.238], [10.869, 3.564, 6.142], [6.066, 9.134, 8.197], [8.252, 8.968, 5.121], [8.271, 6.133, 7.869], [1.828, 10.937, 13.152], [7.557, 4.408, 10.999], [4.755, 6.563, 10.535], [4.216, 0.502, 1.156], [4.615, 2.077, 11.487], [9.746, 9.145, 14.357], [3.056, 9.1, 2.166], [4.92, 9.534, 12.45], [13.977, 7.073, 9.59], [9.544, 9.682, 8.443], [2.073, 14.474, 12.805], [14.677, 13.777, 9.422], [11.356, 14.639, 13.451], [5.898, 14.342, 4.383], [10.37, 11.478, 11.54], [13.689, 10.317, 10.821], [11.197, 6.603, 11.663], [3.649, 1.123, 7.21], [0.855, 10.124, 5.139], [11.616, 12.378, 7.22], [11.166, 0.117, 9.902], [14.427, 4.846, 6.537]], "Si": [[9.22, 7.026, 5.954], [12.66, 14.066, 8.379], [11.639, 13.385, 11.557], [14.01, 9.388, 1.796], [1.055, 9.862, 11.325], [0.513, 12.821, 13.043], [7.792, 10.119, 7.059], [6.794, 2.511, 12.058], [7.67, 12.699, 1.366], [7.887, 5.02, 13.176], [14.031, 12.917, 0.263], [3.559, 8.398, 11.056], [10.807, 13.221, 2.306], [12.362, 4.642, 11.613], [10.125, 11.349, 13.826], [5.521, 12.737, 6.004], [14.256, 4.933, 8.773], [2.578, 11.627, 5.118], [4.545, 13.559, 2.72], [11.55, 8.223, 0.6], [13.852, 12.626, 11.203], [2.964, 6.872, 2.558], [12.307, 5.31, 5.814], [1.029, 8.826, 3.249], [10.212, 5.433, 13.367], [3.926, 13.645, 7.52], [2.094, 0.622, 0.117], [2.571, 3.873, 1.209], [6.137, 7.639, 12.051], [9.667, 0.388, 2.879], [7.957, 8.12, 8.967], [10.644, 4.119, 3.934], [0.59, 6.037, 11.069], [11.596, 14.03, 5.615], [5.679, 0.542, 10.125], [11.662, 12.847, 0.11]], "Te": [[4.602, 3.521, 2.75], [7.87, 0.395, 11.317], [4.444, 13.132, 9.926], [6.11, 1.478, 7.821], [1.864, 2.986, 3.425], [10.74, 2.479, 2.022], [8.664, 5.688, 3.874], [1.821, 4.429, 9.625], [14.664, 0.399, 1.306]]}}, "structure_relaxed_by_dft": {"cubic_cell_side_angstrom": 14.799, "positions_angstrom": {"Se": [[11.851, 9.076, 2.664], [1.305, 6.596, 3.752], [10.695, 6.089, 0.682], [13.118, 0.694, 6.677], [5.574, 11.834, 1.65], [9.579, 0.264, 5.218], [0.019, 11.482, 1.814], [12.548, 13.036, 3.848], [5.105, 6.418, 2.994], [1.892, 12.417, 7.058], [2.463, 9.713, 9.67], [7.466, 2.886, 14.06], [7.595, 12.359, 6.905], [2.413, 13.055, 3.424], [2.513, 5.878, 0.367], [2.603, 2.756, 14.2], [11.146, 3.349, 12.914], [12.652, 3.736, 9.533], [11.493, 7.379, 6.52], [4.704, 10.67, 5.229], [7.774, 0.25, 1.679], [14.4, 4.91, 12.802], [13.601, 8.477, 14.51], [12.603, 5.323, 3.542], [9.163, 11.696, 2.748], [1.633, 7.789, 12.474], [8.029, 12.365, 13.968], [6.433, 6.409, 14.058], [8.201, 7.959, 11.31], [10.995, 3.581, 6.148], [6.079, 9.116, 8.272], [8.275, 8.983, 5.169], [8.292, 6.131, 7.911], [1.842, 10.975, 13.309], [7.555, 4.382, 10.898], [4.735, 6.576, 10.573], [4.222, 0.496, 1.286], [4.675, 1.971, 11.504], [9.736, 9.249, 14.325], [2.903, 9.196, 1.936], [4.957, 9.464, 12.609], [13.991, 7.185, 9.696], [9.552, 9.679, 8.524], [2.018, 14.549, 12.931], [14.756, 13.667, 9.439], [11.384, 14.724, 13.547], [5.866, 14.32, 4.446], [10.393, 11.638, 11.566], [13.688, 10.357, 11.013], [11.265, 6.634, 11.694], [3.455, 0.938, 7.114], [0.853, 9.995, 5.089], [11.549, 12.474, 7.336], [11.4, 0.256, 10.02], [14.508, 5.08, 6.521]], "Si": [[9.236, 7.046, 6.008], [12.744, 14.101, 8.43], [11.739, 13.499, 11.649], [13.957, 9.385, 1.789], [1.054, 9.912, 11.486], [0.524, 12.864, 13.174], [7.798, 10.112, 7.122], [6.889, 2.419, 11.902], [7.656, 12.749, 1.397], [7.909, 4.922, 13.091], [14.042, 13.021, 0.334], [3.566, 8.408, 11.176], [10.842, 13.235, 2.338], [12.45, 4.678, 11.625], [10.139, 11.464, 13.858], [5.491, 12.684, 6.018], [14.31, 5.103, 8.755], [2.571, 11.492, 5.088], [4.52, 13.552, 2.768], [11.492, 8.25, 0.562], [13.932, 12.66, 11.308], [3.036, 6.946, 2.275], [12.358, 5.389, 5.798], [1.002, 8.76, 3.147], [10.206, 5.422, 13.329], [3.837, 13.526, 7.506], [2.128, 0.703, 0.229], [2.751, 3.832, 1.415], [6.135, 7.552, 12.141], [9.7, 0.382, 2.907], [7.973, 8.099, 9.038], [10.674, 4.159, 3.959], [0.586, 6.127, 11.158], [11.61, 14.059, 5.667], [5.595, 0.451, 10.05], [11.71, 12.903, 0.147]], "Te": [[5.109, 3.881, 2.445], [7.93, 0.356, 10.939], [4.33, 13.087, 9.951], [5.907, 1.337, 7.711], [1.174, 3.028, 3.064], [10.745, 2.502, 2.062], [8.621, 5.632, 3.988], [1.855, 4.62, 9.624], [14.755, 0.504, 1.497]]}}, "run_times": ["melt and quench on a learned NEP in LAMMPS, and an anneal on PET-MAD-S 1.6, 6 runs (100 atoms): 1,172 to 1,219 s each on 4 vCPUs (AMD EPYC).", "r²SCAN+rVV10 relaxation in VASP, 6 runs (100 atoms): 568 to 1,826 s each on 16 vCPUs (AMD EPYC, Intel Xeon).", "r²SCAN response to a field in VASP, 4 runs (100 atoms): 1,859 to 4,955 s each on 16 vCPUs (AMD EPYC, Intel Xeon).", "r²SCAN+rVV10 force constants in VASP, 4 runs (100 atoms): 650 to 988 s each on 16 vCPUs (AMD EPYC, Intel Xeon).", "r²SCAN+rVV10 elastic constants in VASP, 6 runs (100 atoms): 707 to 1,497 s each on 16 vCPUs (AMD EPYC, Intel Xeon).", "HSE06 levels in VASP, 4 runs (100 atoms): 179 to 211 s each on 16 vCPUs (AMD EPYC, Intel Xeon).", "r²SCAN optical spectrum in VASP, 4 runs (100 atoms): 378 to 912 s each on 16 vCPUs (AMD EPYC, Intel Xeon)."]}